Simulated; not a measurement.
{"formula": "Cu2ZnSiS4", "space_group": "Pmn2_1", "property": "relaxed structure and ground state", "method": {"name": "r²SCAN", "program": "ABINIT 10.8.3", "in_general": "The crystal is relaxed with density functional theory in ABINIT, a plane-wave PAW code, using r²SCAN, a meta-GGA functional, with spin. DFT starts from a learned potential's guess (PET-MAD or PET-OMat) where that lies near the starting structure, and from the starting structure too where the guess goes far. A few collinear magnetic orders are tried wherever a moment survives, and the relaxation keeps the starting symmetry unless such an order lowers it. All this is at 0 K, for perfectly ordered crystals, without zero-point energy, spin–orbit coupling, a Hubbard U or long-range dispersion forces. ABINIT's PAW files are the JTH set, which was made with PBE."}, "values": {"volume_Å3_per_atom": 17.94, "density_g_per_cm3": 4.03, "formation_energy_eV_per_atom": -0.681, "band_gap_eV": 1.76, "least_direct_gap_eV": 1.76, "magnetic_order": "none"}, "structure": {"cell": {"a": 7.316, "b": 6.412, "c": 6.12}, "sites": [["Cu", "4b", 0.2481, 0.1718, 0], ["Zn", "2a", 0, 0.3482, 0.4912], ["Si", "2a", 0, 0.6705, 0.9897], ["S", "2a", 0, 0.3559, 0.8742], ["S", "2a", 0, 0.6801, 0.3401], ["S", "4b", 0.237, 0.8339, 0.8715]], "relaxed_in": "r²SCAN", "starting_structure": "a measured one from the Crystallography Open Database", "before_relaxation": {"space_group": "Pmn2_1", "cell": {"a": 7.437, "b": 6.4, "c": 6.139}, "sites": [["Cu", "4b", 0.2474, 0.1743, 0], ["Zn", "2a", 0, 0.3475, 0.496], ["Si", "2a", 0, 0.6743, 0.9921], ["S", "2a", 0, 0.3611, 0.874], ["S", "2a", 0, 0.6784, 0.3411], ["S", "4b", 0.2373, 0.8276, 0.8783]]}}, "measured": ["Measured at an unlisted temperature: a = 7.437 Å, b = 6.400 Å and c = 6.139 Å (Rosmus and Aitken, Acta Crystallographica E, 2011; COD 2229829). The relaxed volume is 1.8% smaller. In the measured cell, the relaxed fractional coordinates put every atom within 0.05 Å of its measured place."], "notes_on_the_results": {"notes": ["Relaxed Cu₂ZnSiS₄: space group Pmn2_1, 16 atoms in the primitive cell, 17.94 Å³ per atom, 4.03 g/cm³", "Neighbours: Cu has 4 S at 2.28 to 2.31 Å [CuS₄ tetrahedron, angles 106 to 113°]. Zn has 4 S (1 at 2.32, 1 at 2.34 and 2 at 2.37 Å) [ZnS₄ tetrahedron]. Si has 4 S (2 at 2.14 and 2 at 2.15 Å) [SiS₄ tetrahedron]. S1 has 1 Si at 2.14 Å, 2 Cu at 2.30 Å and 1 Zn at 2.34 Å. S2 has 1 Si at 2.14 Å, 2 Cu at 2.29 Å and 1 Zn at 2.32 Å. S3 has 1 Si at 2.15 Å, 2 Cu at 2.28 and 2.31 Å and 1 Zn at 2.37 Å. The shortest Cu–Zn distance is 3.59 Å, Cu–Cu 3.63 Å, Zn–Si 3.66 Å and Cu–Si 3.66 Å.", "Formation energy: −0.681 eV per atom, from fcc Cu (space group Fm-3m), hcp Zn (space group P6_3/mmc), Si (space group Fd-3m) and orthorhombic S₈ (space group Fddd).", "Magnetism: no moments survive from a start with parallel spins.", "Band gap (r²SCAN): 1.76 eV, direct, at Γ."]}, "run_times": {"this_calculation": ["ABINIT, r²SCAN single point, 2 runs (16 atoms): 5.1 min (72 k-points) and 8.9 min (3×3×3 k-mesh, spin-polarised, light settings) on 16 vCPUs (AMD EPYC).", "The learned potential PET-OMat, finite-difference Hessian to precondition DFT's relaxation (16 atoms): 9 s on 4 vCPUs (Intel Xeon).", "ABINIT, r²SCAN relaxation (16 atoms, 3×3×3 k-mesh, 2 steps): 6.8 min on 16 vCPUs (AMD EPYC).", "ABINIT, r²SCAN single point with band energies (16 atoms, 36 k-points, bands at 76 k-points): 26 min on 16 vCPUs (AMD EPYC).", "Together these used 12 vCPU-hours."]}}